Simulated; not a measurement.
{"formula": "Zn6Ga8Al", "space_group": "P-31m", "property": "orbital make-up of the electronic states", "method": {"name": "r²SCAN, with Löwdin's projections of the states", "program": "our DFT code", "known_error": "In our tests on 61 crystals, our DFT code and VASP agreed within 0.05 eV on a centre and 1 point on a share nine times in ten, but another choice of orbitals often changes a share by 10 to 60% of itself, and typically moves a centre by 0.1 eV, or by 0.3 for an early metal's d and 0.7 for a metal's p."}, "notes": ["Our DFT code projects the states on free atoms' orbitals, made orthogonal by Löwdin's method, and our own script averages over energy, so counts and shares are approximate.", "A shell's centre is the mean energy of the middle 80% of its filled states, over all its element's atoms, and its marks are the means around their 10% and 90% points. Its count includes its share of the bonds, so a formally empty shell has one too.", "In our tests against measurement (in arXiv:1505.05245 and arXiv:2007.11150), r²SCAN put the d states of Zn and Cd 1.6 to 3.2 eV too high.", "Energies are from the Fermi level, and states are counted down to −17 eV. A shell may have gaps between its marks, so its centre is a mean and needn't be a level. Weight in a distant band can pull a mark far out, and the centre too.", "Densities of states are of both spins, and are converged to about 5%, except beside narrow peaks and in dips. Those at the Fermi level are averaged over about 0.1 eV, so beside a steep edge they take in its tail.", "The rest of the states lies in shells that aren't named, such as most elements' outer s, or in no orbital, as between the atoms. Most metals' empty p shells aren't projected on, so their neighbours' counts and shares take in part of that weight."], "values": {"filled_shells": {"Zn 3d": {"electrons_per_atom": 9.9, "centre_eV": -7.89, "lower_mark_eV": -8.2, "upper_mark_eV": -7.6}, "Ga 4s": {"electrons_per_atom": 1.4, "centre_eV": -5.83, "lower_mark_eV": -9.6, "upper_mark_eV": -1.3}, "Ga 4p": {"electrons_per_atom": 2.3, "centre_eV": -3.84, "lower_mark_eV": -8.6, "upper_mark_eV": -0.6}, "Al 3p": {"electrons_per_atom": 2.5, "centre_eV": -3.78, "lower_mark_eV": -8.6, "upper_mark_eV": -0.7}}, "states_at_the_fermi_level_per_eV_per_atom": 0.31, "mean_states_per_eV_per_atom_in_ranges_from_the_fermi_level": {"−1.5 to 0 eV": 0.33, "−0.3 to 0 eV": 0.35, "0 to 0.3 eV": 0.3, "0 to 1.5 eV": 0.34}, "shares_at_the_fermi_level_percent": {"Ga 4p": 57, "Ga 4s": 17, "Al 3p": 6, "Zn 3d": 2, "the rest": 18}, "states_at_the_fermi_level_per_eV_per_atom_of_its_element": {"Zn 3d": 0.014, "Ga 4s": 0.1, "Ga 4p": 0.33, "Al 3p": 0.3}}, "structure": {"cell": {"a": 7.213, "c": 5.895}, "sites": [["Zn", "6k", 0.3364, 0, 0.1921], ["Ga", "2c", "1/3", "2/3", 0], ["Ga", "6k", 0.3298, 0, 0.6424], ["Al", "1a", 0, 0, 0]], "relaxed_in": "r²SCAN", "starting_structure": "a calculated one from the Alexandria database"}, "ground_state": {"method": "r²SCAN", "program": "our DFT code", "energy_above_hull_meV_per_atom": 128, "magnetic_order": "none"}, "notes_on_the_results": {"notes": ["Within 1.5 eV of the Fermi level the density of states, per eV and atom and averaged over about 0.1 eV, is highest (0.43) at the upper end of that range. Within 1.5 eV of the Fermi level it is lowest (0.29) at −0.90 eV."]}, "run_times": {"this_property": ["Our DFT code, r²SCAN single point with density of states (15 atoms, 6×6×6 k-mesh, 11×11×11 k-mesh for the density of states): 45 s on 16 vCPUs (Intel Xeon)."]}}